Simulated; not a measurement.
{"formula": "AsI", "space_group": "C2/m", "property": "effective masses", "method": {"name": "r²SCAN+rVV10 without spin–orbit coupling or phonons, as the bare bands' conductivity masses, averaged over each edge's carriers at 300 K", "program": "The DFT code and BoltzTraP2 26.3.1", "known_error": "In our tests against HSE06 with spin–orbit coupling, r²SCAN's mean masses were 8% off for the electrons of 12 semiconductors and 13% off for the holes of nine, which were mostly too light."}, "notes": ["A carrier's mass is the harmonic mean over directions.", "The distance to the next band is the least at one k-point, among the states within 0.1 eV of the edge.", "Spin–orbit coupling on its heavy atoms can change the masses markedly.", "Coordinates of k are in the reciprocal axes of the conventional cell."], "caution": "The crystal's structure or ground state is in some doubt; see the notes after the results.", "structure": {"cell": {"a": 14.281, "b": 3.897, "c": 9.616, "beta": 103.7}, "sites": [["As", "4i", 0.1931, 0, 0.0044], ["As", "4i", 0.2085, 0, 0.2722], ["I", "4i", 0.1432, 0, 0.6285], ["I", "4i", 0.4409, 0, 0.7832]], "relaxed_in": "r²SCAN+rVV10", "starting_structure": "a calculated one from the Alexandria database"}, "values": {"electron_mass_mₑ": 0.27, "electron_masses_by_direction_mₑ": {"along b": 0.13, "along a": 0.32, "normal to the ab plane": 2.8}, "electron_density_of_states_mass_mₑ": 0.45, "effective_density_of_conduction_states_at_300_K_per_cm3": 7.5e+18, "conduction_bottom_at": "zone-boundary point k = (1, 0, 0)", "distance_to_the_next_conduction_band_eV": 0.52, "hole_mass_mₑ": 0.68, "hole_masses_by_direction_mₑ": {"at 3° from a": 0.34, "along b": 1.1, "at 3° from the normal to the ab plane": 1.7}, "hole_density_of_states_mass_mₑ": 0.91, "effective_density_of_valence_states_at_300_K_per_cm3": 2.2e+19, "valence_top_at": "zone-boundary point k = (1, 0, 0)", "distance_to_the_next_valence_band_eV": 0.41}, "ground_state": {"method": "r²SCAN+rVV10", "program": "dft", "energy_above_hull_meV_per_atom": 40, "magnetic_order": "none"}, "notes_on_the_results": {"notes": ["The remaining notes are on the crystal's structure and ground state.", "At its size, the gap in r²SCAN+rVV10 is typically 20 to 40% too narrow, by our tests, and can be under half the real one."]}, "run_times": {"this_property": ["r²SCAN+rVV10 single point with band energies, 6 runs (8 atoms, 96 k-points): from 12 s (bands at 110 k-points) to 28 s (bands at 320 k-points) on 16 vCPUs (Intel Xeon), summing to 2.2 min.", "BoltzTraP2, band interpolation and Boltzmann transport (8 atoms, 3 bands, 654 irreducible k-points): 22 s on 4 vCPUs (Intel Xeon).", "Together these used 36 vCPU-minutes."]}}